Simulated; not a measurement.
{"formula": "Li3VO4·8H2O", "space_group": "P1", "property": "Seebeck coefficient against doping and temperature", "of": {"carriers": "electrons"}, "method": {"name": "Boltzmann equation at a constant relaxation time, on r²SCAN's bands with spin–orbit coupling and without rVV10", "program": "The DFT code and BoltzTraP2 26.3.1", "known_error": "In our only tests with gaps over 1 eV in r²SCAN, on three oxides and TiCoSb, whose gaps reach 2.2 eV, it fell short of all 14 measured coefficients, typically by a third."}, "notes": ["BoltzTraP2 interpolated the bands from 74 k-points that symmetry leaves distinct, and misses further points near the edges by about 1 meV.", "Each mass is that of one parabolic band with as many electrons and the same conductivity or Seebeck coefficient.", "The values without an axis are for grains of all orientations side by side. In so low a symmetry the axes are the conductivity's principal ones, which are found anew at each doping and temperature.", "While one sign of carrier conducts, the coefficient depends on how the relaxation time changes with energy, and not on its length. The second set of values has scattering in proportion to the density of states, which in doped crystals missed measurements by more, nearly always falling short, and sometimes had the wrong sign.", "Doping only moves the Fermi level in the static crystal's bands, which is crude at 10²¹ per cm³. Phonon drag and polarons are left out, and whether the crystal can be so doped or so heated isn't calculated.", "The remaining notes are on the crystal's structure and ground state.", "In a chromate or an alkali metal's vanadate, the gap in r²SCAN+rVV10 can be too wide, as four were by 15 to 23% in our tests."], "caution": "Some of these results are doubtful; see the notes after them.", "values": {"net_doping_per_cm3": [1e+18, 1e+19, 1e+20, 1e+21], "seebeck_coefficient_microvolt_per_K": {"300 K": [-809, -610, -412, -210], "600 K": [-826, -627, -429, -226], "900 K": [-829, -630, -432, -228]}, "seebeck_coefficient_with_scattering_by_density_of_states_microvolt_per_K": {"300 K": [-802, -603, -405, -208], "600 K": [-833, -634, -436, -234], "900 K": [-837, -638, -439, -237]}, "seebeck_coefficient_by_axis_microvolt_per_K": {"best conducting": {"300 K": [-788, -589, -390, -186], "600 K": [-804, -605, -406, -202], "900 K": [-810, -612, -413, -209]}, "second": {"300 K": [-889, -690, -492, -288], "600 K": [-868, -670, -471, -267], "900 K": [-856, -658, -459, -255]}, "third": {"300 K": [-799, -601, -402, -202], "600 K": [-818, -620, -421, -218], "900 K": [-824, -625, -426, -223]}}, "conductivity_over_relaxation_time_1e18_per_ohm_m_s": {"300 K": [0.0011, 0.011, 0.11, 1.1], "600 K": [0.0007, 0.007, 0.07, 0.66], "900 K": [0.0005, 0.005, 0.05, 0.47]}, "conductivity_over_relaxation_time_by_axis_1e18_per_ohm_m_s": {"best conducting": {"300 K": [0.0025, 0.025, 0.24, 2.2], "600 K": [0.0013, 0.013, 0.12, 1.1], "900 K": [0.00082, 0.0082, 0.081, 0.75]}, "second": {"300 K": [0.00069, 0.0069, 0.069, 0.72], "600 K": [0.00069, 0.0069, 0.069, 0.69], "900 K": [0.00058, 0.0058, 0.058, 0.56]}, "third": {"300 K": [0.00027, 0.0027, 0.026, 0.24], "600 K": [0.00015, 0.0015, 0.015, 0.14], "900 K": [0.00011, 0.0011, 0.011, 0.098]}}, "fermi_level_above_the_conduction_band_bottom_eV": {"300 K": [-0.2, -0.14, -0.08, -0.02], "600 K": [-0.44, -0.32, -0.2, -0.08], "900 K": [-0.68, -0.5, -0.33, -0.14]}, "conductivity_mass_in_electron_masses": {"300 K": [25, 25, 25, 27], "600 K": [40, 40, 41, 43], "900 K": [56, 56, 57, 60]}, "seebeck_mass_in_electron_masses": {"300 K": [12, 12, 11, 10], "600 K": [6.6, 6.6, 6.5, 6.0], "900 K": [4.5, 4.5, 4.4, 4.1]}, "highest_power_factor_over_relaxation_time_1e10_W_per_m_K2_s": {"300 K": 4.7, "600 K": 3.3, "900 K": 2.4}, "doping_at_that_power_factor_per_cm3": {"300 K": 1e+21, "600 K": 1e+21, "900 K": 1e+21}, "seebeck_coefficient_at_that_power_factor_microvolt_per_K": {"300 K": -210, "600 K": -226, "900 K": -228}, "gap_of_these_bands_eV": 4.51}, "structure": {"cell": {"a": 5.859, "b": 6.448, "c": 7.229, "alpha": 88.92, "beta": 89.54, "gamma": 88.95}, "sites": [["Li", "1a", 0, 0, 0], ["Li", "1a", 0.0929, 0.6165, 0.4833], ["Li", "1a", 0.5005, 0.1096, 0.7679], ["V", "1a", 0.5861, 0.4913, 0.2692], ["O", "1a", 0.0109, 0.4978, 0.7251], ["O", "1a", 0.0135, 0.911, 0.4967], ["O", "1a", 0.0862, 0.1641, 0.2063], ["O", "1a", 0.0871, 0.7135, 0.0332], ["O", "1a", 0.166, 0.1067, 0.7874], ["O", "1a", 0.4223, 0.5956, 0.4433], ["O", "1a", 0.523, 0.6169, 0.0643], ["O", "1a", 0.523, 0.2338, 0.25], ["O", "1a", 0.5633, 0.9733, 0.5354], ["O", "1a", 0.5668, 0.4042, 0.7547], ["O", "1a", 0.6655, -0.0041, 0.9816], ["O", "1a", 0.8719, 0.5117, 0.3106], ["H", "1a", 0.0373, 0.5794, 0.8374], ["H", "1a", 0.0469, 0.9996, 0.3866], ["H", "1a", 0.1147, 0.0334, 0.6757], ["H", "1a", 0.1188, 0.2533, 0.7661], ["H", "1a", 0.2513, 0.1968, 0.2172], ["H", "1a", 0.2521, 0.6789, 0.0523], ["H", "1a", 0.4992, 0.482, 0.6482], ["H", "1a", 0.4997, 0.8379, 0.5005], ["H", "1a", 0.538, 0.486, 0.8683], ["H", "1a", 0.541, 0.0693, 0.4269], ["H", "1a", 0.6115, 0.0846, 0.086], ["H", "1a", 0.6153, 0.8529, 0.0143], ["H", "1a", 0.8461, 0.9268, 0.5139], ["H", "1a", 0.8467, 0.4645, 0.73], ["H", "1a", 1.0018, 0.2916, 0.2442], ["H", "1a", 1.0032, 0.6399, 0.1337]], "relaxed_in": "r²SCAN+rVV10", "starting_structure": "a calculated one from the Materials Project"}, "ground_state": {"method": "r²SCAN+rVV10", "program": "dft", "energy_above_hull_meV_per_atom": 0, "magnetic_order": "none"}, "notes_on_the_results": {"notes": ["The electrons are so heavy that they may hop rather than move in bands, which the calculation assumes.", "The bands have a gap of 4.51 eV, against a gap of 4.51 eV without spin–orbit coupling.", "Within 0.3 eV of their bottom, the conduction bands have minima at the zone-boundary point k = (0.5, 0.5, 0.5) (one valley) and at the zone-boundary point k = (0.5, 0.5, 0) (one valley, 0.02 eV higher). Here k is in the reciprocal axes of the conventional cell. Valleys with a barrier of under 15 meV between them count as one.", "The highest power factor is sought among the dopings of 10¹⁷ to 10²¹ per cm³ that give the coefficient the carriers' own sign, and leave the Fermi level within 0.5 eV of the gap. At 300, 600 and 900 K it is still rising at one of those limits."]}, "run_times": {"this_property": ["r²SCAN single point, 2 runs (32 atoms): 8 s (36 k-points) and 16 s (144 k-points) on 16 vCPUs (AMD EPYC).", "r²SCAN single point with band energies, 2 runs (32 atoms, 36 k-points): 16 s (bands at 129 k-points) and 20 s (bands at 68 k-points) on 16 vCPUs.", "r²SCAN+SOC single point with band energies, 2 runs (32 atoms, 36 k-points): 33 s (bands at 40 k-points) and 52 s (bands at 74 k-points) on 16 vCPUs (Intel Xeon).", "BoltzTraP2, band interpolation and Boltzmann transport (32 atoms, 22 bands, 74 irreducible k-points): 5 s on 4 vCPUs (AMD EPYC).", "BoltzTraP2, band interpolation and search for valleys (32 atoms, 22 bands, 74 irreducible k-points): 2 s on 4 vCPUs (AMD EPYC).", "Together these used 39 vCPU-minutes."]}}